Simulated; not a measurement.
{"formula": "BaSO4", "space_group": "Pnma", "property": "elastic stiffness", "method": {"name": "r²SCAN, from the stresses under strains of about 1% with the atoms relaxed, at 0 K", "program": "dft", "known_error": "In our tests of r²SCAN on semiconductors and insulators without moments, the bulk modulus was typically 6% from the measured one (167 crystals), and the shear modulus 4%, mostly too high (57)."}, "notes": ["The constants are the independent ones, in Voigt's notation, with x along a and y in the plane of a and b.", "The first three moduli are a polycrystal's, as Hill's means of Reuss's and Voigt's bounds, and they give the sound speeds and the Debye temperature. The hydrostatic bulk modulus is a single crystal's, in the limit of zero pressure. The minimum conductivity is Cahill's estimate of what vibrations alone would carry in the same solid fully disordered, at high temperature, and isn't the crystal's.", "An elastically stable crystal can still have unstable vibrations.", "The remaining notes are on the crystal's structure and ground state.", "The gap in r²SCAN is typically 20 to 30% too narrow, by our tests."], "caution": "Some of these results are doubtful; see the notes after them.", "structure": {"cell": {"a": 8.905, "b": 5.454, "c": 7.177}, "sites": [["Ba", "4c", 0.1845, 0.25, 0.1578], ["S", "4c", 0.0635, 0.25, 0.6906], ["O", "4c", 0.1851, 0.25, 0.5502], ["O", "4c", 0.4135, 0.25, 0.8941], ["O", "8d", 0.0807, 0.0291, 0.8115]], "relaxed_in": "r²SCAN", "starting_structure": "a measured one from the Crystallography Open Database"}, "values": {"bulk_modulus_GPa": 58.6, "shear_modulus_GPa": 20.2, "young_modulus_GPa": 54.2, "poisson_ratio": 0.35, "elastically_stable": true, "elastic_constants_GPa": {"C11": 97.1, "C12": 51.8, "C13": 35.2, "C22": 83.4, "C23": 32.5, "C33": 110, "C44": 6.9, "C55": 29.1, "C66": 25.0}, "density_g_per_cm3": 4.45, "hydrostatic_bulk_modulus_GPa": 58.4, "bulk_modulus_bounds_GPa": [58.4, 58.8], "shear_modulus_bounds_GPa": [16.7, 23.6], "universal_anisotropy_index": 2.1, "bulk_over_shear_modulus": 2.91, "young_moduli_along_x_y_z_GPa": [62.6, 53.8, 93.7], "linear_compressibilities_along_x_y_z_per_TPa": [4.55, 6.99, 5.58], "longitudinal_sound_speed_km_per_s": 4.38, "transverse_sound_speed_km_per_s": 2.13, "mean_sound_speed_km_per_s": 2.39, "debye_temperature_K": 292, "minimum_lattice_thermal_conductivity_W_per_m_K": 0.81}, "measured": ["The measured bulk modulus is 58.6 GPa, at room temperature, by x-ray diffraction under pressure, on a powder (Santamaría-Pérez et al., Physical Review B, 2011).", "The measured isotropic shear modulus is 22.8 GPa (quoted by Schmitt, Treatise on Geophysics, 2015).", "The measured isotropic Poisson's ratio is 0.318, from the bulk and shear moduli (assessed by Schmitt, Treatise on Geophysics, 2015).", "The measured longitudinal speed of sound is 4.37 km/s, from the elastic moduli and density (assessed by Schmitt, Treatise on Geophysics, 2015).", "The measured transverse speed of sound is 2.26 km/s, from the shear modulus and density (assessed by Schmitt, Treatise on Geophysics, 2015).", "A bulk modulus that is fitted to volumes under pressure depends on how fast the fit lets it rise with pressure, and can be off by several per cent. At room temperature it also tends to lie below its value at 0 K.", "Crystals usually soften as they warm, so a modulus that is measured at room temperature tends to lie below the true one at 0 K.", "Measured: Poisson's ratio 0.33 (barite, isotropic polycrystalline average).", "Measured: Poisson's ratio 0.32 (barite).", "Measured: Poisson's ratio 0.31 (barite, isotropic polycrystal average).", "Measured: Young's modulus 57.8 GPa (barite, polycrystal, natural massive barite).", "Measured: bulk modulus 58.9 GPa (barite, isotropic polycrystal average).", "Measured: density 4.5 g/cm³ (rhombic).", "Measured: density 4.5 g/cm³ (barite, pure).", "Measured: density 4.48 g/cm³ (298 K).", "Measured: longitudinal speed of sound 4340 m/s (barite, isotropic average, natural mineral).", "Measured: longitudinal speed of sound 4.29 km/s (barite, isotropic polycrystal average).", "Measured: longitudinal speed of sound 4.49 km/s (barite).", "Measured: shear modulus 22.3 GPa (barite, isotropic polycrystal average).", "Measured: shear modulus 22.8 GPa (barite, 298 K, Voigt-Reuss-Hill average).", "Measured: shear modulus 23.8 GPa (barite, isotropic polycrystal average).", "Measured: transverse speed of sound 2.3 km/s (barite, isotropic polycrystal average).", "Measured: transverse speed of sound 2.27 km/s (barite).", "Measured: transverse speed of sound 2.27 km/s (barite, isotropic polycrystalline average)."], "ground_state": {"method": "r²SCAN", "program": "dft", "energy_above_hull_meV_per_atom": 0, "magnetic_order": "none"}, "notes_on_the_results": {"notes": ["The crystal is so anisotropic that its polycrystal's shear modulus, and what follows from that, is only a rough guide.", "The remaining notes are on the crystal's structure and ground state.", "Learned potentials relaxed some other structures of this formula and put them higher, and DFT didn't calculate them, so one may still be lower."]}, "run_times": {"this_property": ["r²SCAN relaxation in a fixed cell for the elastic constants, 7 runs (24 atoms, 48 k-points): from 7 s (2 steps) to 18 s (5 steps) on 16 vCPUs (AMD EPYC), summing to 1.7 min."]}}